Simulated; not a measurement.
{"formula": "TlBrF2", "space_group": "C2/m", "property": "spin–orbit splittings at the band edges", "method": {"name": "r²SCAN with spin–orbit coupling", "program": "dft", "known_error": "In our tests on 11 semiconductors with no atom heavier than tellurium, r²SCAN's split-off energies were typically 5% under the measured ones (in Carrier and Wei, arXiv:cond-mat/0403409), while its gaps are usually too narrow, and its spin splittings have had only one test against measurement (Sakano et al., arXiv:1205.3005)."}, "notes": ["The bands, and so the gap, were made self-consistent with spin–orbit coupling, with no atom moved.", "The crystal has an inversion, which with time reversal keeps every level twofold, so no band's spins are split.", "Coordinates of k are in the reciprocal axes of the conventional cell.", "The remaining notes are on the crystal's structure and ground state.", "The gap of a halide in r²SCAN+rVV10 is typically 25 to 35% too narrow, by our tests."], "values": {"r²SCAN_gap_without_the_coupling_eV": 1.84, "r²SCAN_gap_with_the_coupling_eV": 1.82, "valence_top_at": "zone-boundary point k = (0, 1, 0)", "conduction_bottom_at": "Γ", "valence_spin_splitting_meV": 0, "valence_spin_splitting_coefficient_α_eV_Å": 0, "conduction_spin_splitting_meV": 0, "conduction_spin_splitting_coefficient_α_eV_Å": 0}, "structure": {"cell": {"a": 5.649, "b": 11.596, "c": 5.147, "beta": 95.97}, "sites": [["Tl", "4g", 0, 0.162, 0], ["Br", "4i", 0.2479, 0, 0.2829], ["F", "8j", 0.1958, 0.3001, 0.2249]], "relaxed_in": "r²SCAN+rVV10", "starting_structure": "a calculated one, made by putting other elements into a structure from the Materials Project or the Crystallography Open Database and relaxing it with the learned potential PET-OMat"}, "ground_state": {"method": "r²SCAN+rVV10", "program": "dft", "energy_above_hull_meV_per_atom": 58, "magnetic_order": "none"}, "notes_on_the_results": {"notes": ["Without the coupling, neither edge is a threefold level that lies clear of the other bands, so no split-off energy is given."]}, "run_times": {"this_property": ["r²SCAN single point, 2 runs (8 atoms): 7 s (64 k-points) and 12 s (240 k-points) on 4 vCPUs.", "r²SCAN single point with band energies, 2 runs (8 atoms, 64 k-points): 8 s (bands at 21 k-points) and 15 s (bands at 120 k-points) on 4 vCPUs.", "r²SCAN+SOC single point with band energies (8 atoms, 64 k-points, with a search for the band edges over many further k-points): 7 s on 16 vCPUs (AMD EPYC).", "Together these used 4.7 vCPU-minutes."]}}